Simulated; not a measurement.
{"formula": "In2GaCrO6", "space_group": "R3", "property": "relaxed structure and formation energy", "method": {"name": "r²SCAN+U (U = 1 eV on Cr)", "program": "dft", "known_error": "On oxides and halides with a U in our tests, it missed measured formation enthalpies by 0.03 eV per atom and volumes by 1% on average. Its competing phases and elements may have used one too. Put on one zero, their energies agreed within 0.13 meV per atom in nine of ten, but about one magnetic run in fifty ended in another state."}, "notes": ["A learned potential took the relaxation's first steps, and DFT finished it. No distortion of lower symmetry was looked for, except any that an order of spins or orbitals brings, so the crystal may be unstable against one.", "The hull is built from a list of measured and predicted phases of these elements, in the same method. Most of those were relaxed by a learned potential and then loosely by DFT, which in a few left the potential's cell as it was.", "The energies of the metals with a U, and of O₂, F₂ and Cl₂, each have a shift that is fitted to measured formation enthalpies.", "A label such as In1 counts that element's sites, in the structure's order.", "Our list of phases has no other structure of this formula, so none was compared.", "In our tests on oxides, the gap in r²SCAN with a U missed measured ones by 0.5 eV on average, and was about as often too wide as too narrow.", "r²SCAN+U can choose the wrong magnetic order, or give one to a crystal that really has none."], "caution": "Some of these results are doubtful; see the notes after them.", "structure": {"cell": {"a": 5.255, "c": 13.786}, "sites": [["In", "3a", 0, 0, 0], ["In", "3a", 0, 0, 0.4978], ["Ga", "3a", 0, 0, 0.2161], ["Cr", "3a", 0, 0, 0.7119], ["O", "9b", 0.0552, 0.3496, 0.2835], ["O", "9b", 0.0565, 0.7057, 0.784]], "relaxed_in": "r²SCAN+U (U = 1 eV on Cr)", "before_relaxation": {"source": "a calculated one from the Alexandria database", "space_group": "R3", "cell": {"a": 5.331, "c": 14.021}, "sites": [["In", "3a", 0, 0, 0], ["In", "3a", 0, 0, 0.4974], ["Ga", "3a", 0, 0, 0.2157], ["Cr", "3a", 0, 0, 0.711], ["O", "9b", 0.0541, 0.3502, 0.2823], ["O", "9b", 0.0556, 0.7037, 0.783]]}}, "values": {"formation_energy_eV_per_atom": -2.064, "energy_above_hull_meV_per_atom": 45, "band_gap_eV": 2.07, "gap_is_direct": false, "least_direct_gap_eV": 2.47, "density_g_per_cm3": 6.76, "volume_Å3_per_atom": 10.99, "magnetic_order": "ferromagnetic", "kind_of_order_is_decided_in_this_method": false, "net_moment_μB_per_formula_unit": 3.0, "dimensions_of_bonding": 3, "is_polar": true, "nearest_neighbours_Å": {"Ga–O": 1.95, "Cr–O": 1.98, "In–O": 2.11}, "neighbours": {"In1": "6 O (3 at 2.12 and 3 at 2.25 Å) [InO₆ octahedron, angles 74 to 110°]", "In2": "6 O (3 at 2.11 and 3 at 2.27 Å) [InO₆ octahedron, angles 74 to 111°]", "Ga": "6 O (3 at 1.95 and 3 at 2.08 Å) [GaO₆ octahedron, angles 82 to 99°]", "Cr": "6 O (3 at 1.98 and 3 at 2.05 Å) [CrO₆ octahedron, angles 83 to 97°]", "O1": "1 Ga at 1.95 Å, 1 Cr at 2.05 Å and 2 In at 2.12 and 2.27 Å", "O2": "1 Cr at 1.98 Å, 1 Ga at 2.08 Å and 2 In at 2.11 and 2.25 Å"}, "shortest_distances_of_other_pairs_Å": {"In–Cr": 2.95, "In–Ga": 2.98, "Ga–Cr": 3.77, "In–In": 3.79}, "lowest_mixture_of_other_formulas": [{"formula": "InGaO3", "space_group": "P6_3/mmc", "share_of_atoms": 0.5, "formation_energy_eV_per_atom": -2.06, "structure_is_from": "the Materials Project"}, {"formula": "Cr2O3", "space_group": "R-3c", "share_of_atoms": 0.25, "formation_energy_eV_per_atom": -2.375, "structure_is_from": "the Materials Project"}, {"formula": "In2O3", "space_group": "Ia-3", "share_of_atoms": 0.25, "formation_energy_eV_per_atom": -1.94, "structure_is_from": "the Materials Project"}], "energy_above_that_mixture_meV_per_atom": 45}, "notes_on_the_results": {"notes": ["Through its 6 O, In1 shares a face with 1 Ga, edges with 3 Cr, and corners with 6 In (In–O–In 121°) and 3 Ga. Through its 6 O, In2 shares a face with 1 Cr, edges with 3 Ga, and corners with 6 In (In–O–In 121°) and 3 Cr. Through its 6 O, Ga shares a face with 1 In, edges with 3 In, and corners with 3 In and 6 Cr. Through its 6 O, Cr shares a face with 1 In, edges with 3 In, and corners with 3 In and 6 Ga.", "The formation energy is relative to tetragonal In, α-Ga, Cr's fitted energy and O₂'s fitted energy.", "The magnetic order is undecided, since the lowest states are too close to rank with confidence.", "The gap depends on the order: in r²SCAN+U and on the same k-points, another state, with opposed spins and no net moment, has a gap that is 0.15 eV wider.", "Occupations of the d shells' natural orbitals, out of 1 for each spin, with U = 1 eV on Cr: Cr, majority 0.99 × 3, 0.30 × 2 and minority 0.23 × 2, 0.09, 0.08 × 2.", "The band gap is indirect, from the zone-boundary point k = (0, 0.5, 1) to Γ. Both edges of the gap belong to the majority spin. The least direct gap within one spin lies at Γ. Here k is in the reciprocal axes of the conventional cell."]}, "run_times": {"relaxation_and_ground_state": ["The learned potential PET-OMat, first guess at the structure, which DFT may not use (10 atoms): 8 s on 4 vCPUs (Intel Xeon).", "r²SCAN+U single point, 8 runs: from 7 s (10 atoms, 98 k-points, light settings) to 35 s (10 atoms, 7×7×7 k-mesh, spin-polarised) on 4 vCPUs (AMD EPYC), summing to 2.1 min.", "r²SCAN+U single point, 6 runs (spin-polarised): from 12 s (20 atoms, 54 k-points, light settings) to 83 s (40 atoms, 128 k-points) on 16 vCPUs (AMD EPYC), summing to 3.4 min.", "r²SCAN+U relaxation (10 atoms, 98 k-points, spin-polarised, 6 steps): 18 s on 16 vCPUs (AMD EPYC).", "r²SCAN+U single point with band energies, 2 runs (10 atoms, 8×8×8 k-mesh, spin-polarised): 13 s (bands at 10 k-points) and 16 s (bands at 90 k-points) on 16 vCPUs (AMD EPYC).", "Together these used 75 vCPU-minutes."]}}